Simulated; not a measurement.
{"formula": "La7Br12Cl", "space_group": "R-3", "property": "orbital make-up of the electronic states", "method": {"name": "r²SCAN+rVV10, with Löwdin's projections of the states", "program": "our DFT code", "known_error": "In our tests on 61 crystals, our DFT code and VASP agreed within 0.05 eV on a centre and 1 point on a share nine times in ten, but another choice of orbitals often changes a share by 10 to 60% of itself, and typically moves a centre by 0.1 eV, or by 0.3 for an early metal's d and 0.7 for a metal's p."}, "notes": ["Our DFT code projects the states on free atoms' orbitals, made orthogonal by Löwdin's method, and our own script averages over energy, so counts and shares are approximate.", "A shell's centre is the mean energy of the middle 80% of its filled states, over all its element's atoms, and its marks are the means around their 10% and 90% points. Its count includes its share of the bonds, so a formally empty shell has one too.", "Energies are from the valence-band top, and states are counted down to −12 eV, or −17 for La 5d, Br 4p and Cl 3p. A shell may have gaps between its marks, so its centre is a mean and needn't be a level. Weight in a distant band can pull a mark far out, and the centre too.", "The shares of the highest filled and the lowest empty state are means over any states that are degenerate with them. Those within 0.3 eV can differ, since a flatter band nearby can outweigh that state.", "The rest of the states lies in shells that aren't named, such as most elements' outer s, or in no orbital, as between the atoms. Most metals' empty p shells aren't projected on, so their neighbours' counts and shares take in part of that weight.", "The d shell of La is wide enough to take in part of the neighbours' states, so its weight in the filled states can be too high.", "The f shell of La is empty in the free atom, so its count is mixed in from other states, and its weight in the filled states depends much on the projection.", "r²SCAN puts the empty f levels of La too low, so their share of the lowest empty states can be too high.", "These states are calculated without spin–orbit coupling, which would split Br 4p."], "caution": "The crystal's structure or ground state is in some doubt; see the notes after the results.", "values": {"filled_shells": {"La 5d": {"electrons_per_atom": 1.9, "centre_eV": -3.37, "lower_mark_eV": -7.4, "upper_mark_eV": -0.6}, "La 4f": {"electrons_per_atom": 0.2, "centre_eV": -2.8, "lower_mark_eV": -6.0, "upper_mark_eV": -0.2}, "Br 4p": {"electrons_per_atom": 5.3, "centre_eV": -5.19, "lower_mark_eV": -6.0, "upper_mark_eV": -4.4}, "Cl 3p": {"electrons_per_atom": 4.8, "centre_eV": -7.85, "lower_mark_eV": -7.9, "upper_mark_eV": -7.2}}, "shares_within_0.3_eV_of_the_valence_band_top_percent": {"La 5d": 62, "La 4f": 22, "Br 4p": 9, "the rest": 6}, "shares_within_0.3_eV_of_the_conduction_band_bottom_percent": {"La 5d": 71, "La 4f": 19, "Br 4p": 5, "the rest": 5}, "shares_of_the_highest_filled_state_percent": {"La 5d": 54, "La 4f": 28, "Br 4p": 9, "the rest": 8}, "shares_of_the_lowest_empty_state_percent": {"La 5d": 81, "La 4f": 11, "Br 4p": 4, "the rest": 4}}, "structure": {"cell": {"a": 14.992, "c": 10.11}, "sites": [["La", "3a", 0, 0, 0], ["La", "18f", 0.0447, 0.1635, 0.3341], ["Br", "18f", 0.0236, 0.589, 0.1644], ["Br", "18f", 0.053, 0.1951, 0.8474], ["Cl", "3b", 0, 0, 0.5]], "relaxed_in": "r²SCAN+rVV10", "starting_structure": "a calculated one from the Open Quantum Materials Database"}, "ground_state": {"method": "r²SCAN+rVV10", "program": "our DFT code", "energy_above_hull_meV_per_atom": 35, "magnetic_order": "none"}, "notes_on_the_results": {"notes": ["The remaining notes are on the crystal's structure and ground state.", "In r²SCAN+rVV10, a gap as narrow as this crystal's is often half the real one, or less."]}, "run_times": {"this_property": ["Our DFT code, r²SCAN+rVV10 single point with density of states (20 atoms, 4×4×4 k-mesh, 7×7×7 k-mesh for the density of states): 56 s on 16 vCPUs (Intel Xeon)."]}}